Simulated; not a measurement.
{"formula": "Mn2CrSe3S", "space_group": "Cm", "property": "plasma frequency and Fermi velocity", "method": {"name": "r²SCAN", "program": "The DFT code and BoltzTraP2 26.3.1", "known_error": "In our tests on 28 metals, its plasma frequencies missed the measured ones by 13% in the median and were mostly too high, most of all in the magnets Fe and FeSn, at 1.7 and 2.6 times the measured."}, "notes": ["BoltzTraP2 interpolated the bands from 406 irreducible k-points. The sums over the Fermi surface are at 300 K, without spin–orbit coupling, averaged over magnetic domains. The plasma frequency is Drude's, unscreened. All electrons are taken to have one mean free path λ, which isn't calculated. Correlations that make electrons heavier are left out.", "These are the figures of the magnetic order that is given, and can change much with that order.", "The remaining notes are on the crystal's structure and ground state.", "Without a U, r²SCAN can turn an insulating sulfide or selenide with moments into a metal, as r²SCAN did GaV₄S₈ in our tests, though most such metals had no gap in HSE06 either.", "r²SCAN can give a metal moments that are too large, or that the real one lacks, and can choose the wrong order."], "caution": "The crystal's structure or ground state is in some doubt; see the notes after the results.", "values": {"plasma_frequency_eV": 1.69, "rms_fermi_velocity_1e5_m_per_s": 2.93, "resistivity_times_mean_free_path_1e-16_ohm_m2": 53.1, "lowest_plasma_frequency_eV": 1.48, "highest_plasma_frequency_eV": 1.78, "resistivity_times_mean_free_path_along_best_axis_1e-16_ohm_m2": 46.3, "resistivity_times_mean_free_path_along_worst_axis_1e-16_ohm_m2": 68.7}, "structure": {"cell": {"a": 13.532, "b": 3.656, "c": 6.338, "beta": 117.81}, "sites": [["Mn", "2a", 0, 0, 0], ["Mn", "2a", 0.2638, 0, 0.2138], ["Cr", "2a", 0.5205, 0, 0.4701], ["Se", "2a", 0.1412, 0, 0.445], ["Se", "2a", 0.6255, 0, 0.9292], ["Se", "2a", 0.8985, 0, 0.5287], ["S", "2a", 0.3958, 0, 0.0519]], "relaxed_in": "r²SCAN", "starting_structure": "a calculated one, made by putting other elements into a structure from the Materials Project or the Crystallography Open Database and relaxing it with the learned potential PET-OMat"}, "ground_state": {"method": "r²SCAN", "program": "dft", "energy_above_hull_meV_per_atom": 41, "magnetic_order": "antiferromagnetic"}, "notes_on_the_results": {"notes": ["The plasma frequency is 1.48 eV at 9° from c and 1.78 across that direction, with a root mean square of 1.69. On their own k-mesh, these sums have 0.25 states per eV and atom at the Fermi level.", "The resistivity times λ is 46.3 × 10⁻¹⁶ Ω m² normal to the bc plane, 49.1 along b and 68.7 along c, with a harmonic mean of 53.1.", "The remaining notes are on the crystal's structure and ground state.", "In its magnetic order, a distortion strains the crystal by up to 1.4% and shifts atoms by up to 0.05 Å, which is averaged out in the structure that is given."]}, "run_times": {"this_property": ["r²SCAN single point with band energies, 3 runs (14 atoms, 384 k-points, spin-polarised): from 93 s (bands at 172 k-points) to 3.2 min (bands at 320 k-points) on 16 vCPUs (AMD EPYC), summing to 7.0 min.", "BoltzTraP2, band interpolation and Boltzmann transport, 2 runs (14 atoms, 8 bands): 3 s (172 irreducible k-points) and 4 s (406 irreducible k-points) on 4 vCPUs (AMD EPYC).", "Together these used 1.9 vCPU-hours."]}}